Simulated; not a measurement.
{"formula": "Rb2Hg2CrBr4", "space_group": "I4/mmm", "property": "magnetic ground state among collinear orders", "method": {"name": "r²SCAN+rVV10", "program": "dft", "known_error": "On insulators without a U in our tests, it told rightly whether a magnet has a net moment or is an antiferromagnet in 124 of 135, missed measured ordered moments by 0.4 μB on average, and gave an order to 9 of 22 that really have none. Its competing phases and elements may have used any of our builds. Put on one zero, their energies agreed within 0.13 meV per atom in nine of ten, but about one magnetic run in fifty ended in another state."}, "notes": ["The moments are spins alone, and a site's is that within a sphere whose radius is about 0.4 of its atom's shortest bond.", "The values with spin–orbit coupling rest on a further run, with no atom moved and the spins started along c. All the others leave it out.", "Without a U, the gap in r²SCAN+rVV10 of a compound with moments on an open d shell can be several times too narrow."], "caution": "Some of these results are doubtful; see the notes after them.", "values": {"magnetic_order": "antiferromagnetic", "kind_of_order_is_decided_in_this_method": false, "net_moment_μB_per_formula_unit": 0.0, "site_moments_μB": {"Cr": [3.41, -3.41]}, "with_spin_orbit": {"sizes_of_spin_moments_μB": {"Cr": 3.4}}, "without_it_on_the_same_k_points": {"sizes_of_spin_moments_μB": {"Cr": 3.41}}, "list_of_orders": [{"order": "the ground state's order (spins opposed in 1/4 of the Cr–Cr pairs at 7.15 Å)", "energy_meV_per_magnetic_atom": -22}, {"order": "parallel spins", "energy_meV_per_magnetic_atom": 0}, {"order": "spins opposed in half of the Cr–Cr pairs at 7.15 Å", "energy_meV_per_magnetic_atom": 10.1}, {"order": "spins opposed in all of the Cr–Cr pairs at 7.15 Å", "energy_meV_per_magnetic_atom": 22}]}, "structure": {"cell": {"a": 7.948, "c": 8.81}, "sites": [["Rb", "4d", 0, 0.5, 0.25], ["Hg", "4e", 0, 0, 0.3253], ["Cr", "2a", 0, 0, 0], ["Br", "8h", 0.225, 0.225, 0]], "relaxed_in": "r²SCAN+rVV10", "starting_structure": "a calculated one from the Alexandria database"}, "ground_state": {"method": "r²SCAN+rVV10", "program": "dft", "energy_above_hull_meV_per_atom": 36}, "notes_on_the_results": {"notes": ["By their coarse meshes of k-points, the list's energies can be several meV off.", "The magnetic order is undecided, since the states that were compared may fill their orbitals differently. The values are for the one that ends lowest. Spins are opposed in 1/4 of the Cr–Cr pairs at 7.14 Å and in 1/4 at 7.95 Å. The spins form (101) layers 5.9 Å apart, two up and two down. With its spins parallel, the net moment is 4.00 μB per formula unit, which counts the spin outside the spheres too.", "This is the lowest state found from four collinear starts. The list's distances and energies, per Cr, are from rougher runs with fewer k-points, on the structure relaxed from parallel spins. With the two compared states relaxed and with the full k-points, this state lies 27 meV per Cr below parallel spins.", "This order drops a symmetry axis through the Cr ions, whose partly filled d level can then take a filling of its orbitals that parallel spins may have missed. So its difference from parallel spins may not be a coupling of the spins, and the order is in doubt.", "In its magnetic order, a distortion shifts atoms by up to 0.05 Å, which is averaged out in the structure that is given."]}}